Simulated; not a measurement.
{"formula": "Ag2AuZnGa", "space_group": "P2_1/m", "property": "plasma frequency and Fermi velocity", "method": {"name": "r²SCAN", "program": "The DFT code and BoltzTraP2 26.3.1", "known_error": "In our tests on 28 metals, its plasma frequencies missed the measured ones by 13% in the median and were mostly too high, most of all in the magnets Fe and FeSn, at 1.7 and 2.6 times the measured."}, "notes": ["BoltzTraP2 interpolated the bands from 2478 irreducible k-points. The sums over the Fermi surface are at 300 K, without spin–orbit coupling. The plasma frequency is Drude's, unscreened. All electrons are taken to have one mean free path λ, which isn't calculated. Correlations that make electrons heavier are left out."], "structure": {"cell": {"a": 4.965, "b": 4.601, "c": 7.563, "beta": 108.24}, "sites": [["Ag", "2e", 0.1688, 0.25, 0.496], ["Ag", "2e", 0.7455, 0.25, 0.6993], ["Au", "2e", 0.3384, 0.25, 0.9017], ["Zn", "2e", 0.575, 0.25, 0.3001], ["Ga", "2e", 0.9642, 0.25, 0.107]], "relaxed_in": "r²SCAN", "starting_structure": "a calculated one from the Alexandria database"}, "values": {"plasma_frequency_eV": 6.71, "rms_fermi_velocity_1e5_m_per_s": 10.1, "resistivity_times_mean_free_path_1e-16_ohm_m2": 11.8, "lowest_plasma_frequency_eV": 5.82, "highest_plasma_frequency_eV": 7.9, "resistivity_times_mean_free_path_along_best_axis_1e-16_ohm_m2": 8.84, "resistivity_times_mean_free_path_along_worst_axis_1e-16_ohm_m2": 15.5}, "ground_state": {"method": "r²SCAN", "program": "dft", "energy_above_hull_meV_per_atom": 72, "magnetic_order": "none"}, "notes_on_the_results": {"notes": ["The plasma frequency is 7.90 eV along b, 6.22 at 4° from [10−1] and 5.82 at 20° from [101], with a root mean square of 6.71. On their own k-mesh, these sums have 0.27 states per eV and atom at the Fermi level.", "The resistivity times λ is 8.84 × 10⁻¹⁶ Ω m² along b, 13.2 at 12° from [10−1] and 15.5 at 13° from [101], with a harmonic mean of 11.8."]}, "run_times": {"this_property": ["r²SCAN single point with band energies, 9 runs (10 atoms, 270 k-points): from 9 s (bands at 128 k-points) to 55 s (bands at 320 k-points) on 16 vCPUs, summing to 3.7 min.", "BoltzTraP2, band interpolation and Boltzmann transport, 4 runs (10 atoms, 5 bands): from 10 s (128 irreducible k-points) to 35 s (2,478 irreducible k-points) on 4 vCPUs (AMD EPYC), summing to 69 s.", "Together these used 64 vCPU-minutes."]}}